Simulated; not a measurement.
{"formula": "BaPbF4", "space_group": "P4/mmm", "property": "band gap", "method": {"name": "HSE06, without phonons or spin–orbit coupling, but for the values that name the coupling", "program": "dft", "known_error": "In our tests on ten halides of Tl or Pb, HSE06 without spin–orbit coupling missed the measured gap by 0.3 eV on average, either way."}, "notes": ["The change that spin–orbit coupling makes to the gap is from HSE06 made self-consistent with it.", "In our tests on five halides of Tl or Pb, HSE06's gap with the coupling was 0.4 to 1.0 eV narrower than the measured one."], "structure": {"cell": {"a": 4.283, "c": 6.056}, "sites": [["Ba", "1a", 0, 0, 0], ["Pb", "1d", 0.5, 0.5, 0.5], ["F", "4i", 0, 0.5, 0.2601]], "relaxed_in": "r²SCAN", "starting_structure": "a calculated one, made by putting other elements into a structure from the Materials Project or the Crystallography Open Database and relaxing it with the learned potential PET-OMat"}, "values": {"band_gap_eV": 5.31, "gap_type": "indirect", "valence_top_at": "A", "conduction_bottom_at": "Z", "least_direct_gap_eV": 6.39, "least_direct_gap_at": "Z", "band_gap_with_spin_orbit_eV": 4.99, "least_direct_gap_with_spin_orbit_eV": 6.06}, "ground_state": {"method": "r²SCAN", "program": "dft", "energy_above_hull_meV_per_atom": 7, "band_gap_eV": 4.44, "band_gap_with_spin_orbit_eV": 4.12, "magnetic_order": "none"}, "run_times": {"this_property": ["HSE06 single point with band energies (6 atoms, 75 k-points, bands at 5 k-points): 6 s on 16 vCPUs (AMD EPYC).", "HSE06 single point (6 atoms, 32 k-points): 8 s on 16 vCPUs (Intel Xeon).", "HSE06+SOC single point (6 atoms, 32 k-points): 16 s on 16 vCPUs (Intel Xeon).", "Together these used 8.0 vCPU-minutes."]}}